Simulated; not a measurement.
{"formula": "Ba3Rh8B6", "space_group": "Fmmm", "property": "electric field gradients and quadrupole couplings", "method": {"name": "r²SCAN", "program": "dft", "known_error": "In our tests on 74 crystals, 83 quadrupole couplings of various elements lay typically 10% from the measured ones, and within 25% four times in five, though small ones can be far off."}, "notes": ["The gradients are for atoms at rest. Vzz is the tensor's principal value of largest size. A coupling is the size of eQVzz/h, for the isotope's tabulated quadrupole moment Q (Stone, IAEA, INDC(NDS)-0833, 2021). A site's number counts its element's sites in the structure's order."], "caution": "Some of these results are doubtful; see the notes after them.", "values": {"sites": {"Ba1": {"Vzz_1e21_V_per_m2": 30.6, "asymmetry": 0.04, "isotope": "137Ba", "quadrupole_coupling_size_MHz": 175, "highest_NQR_line_MHz": 87.4}, "Ba2": {"Vzz_1e21_V_per_m2": -19.4, "asymmetry": 0.73, "isotope": "137Ba", "quadrupole_coupling_size_MHz": 111, "highest_NQR_line_MHz": 59.9}, "Rh1": {"Vzz_1e21_V_per_m2": 9.87, "asymmetry": 0.0}, "Rh2": {"Vzz_1e21_V_per_m2": -7.46, "asymmetry": 0.72}, "Rh3": {"Vzz_1e21_V_per_m2": 4.07, "asymmetry": 0.54}, "B1": {"Vzz_1e21_V_per_m2": 0.35, "asymmetry": 0.93, "Vzz_axis": "along c", "isotope": "11B", "quadrupole_coupling_size_MHz": 0.347, "highest_NQR_line_MHz": 0.197}, "B2": {"Vzz_1e21_V_per_m2": 0.57, "asymmetry": 0.57, "Vzz_axis": "at 43° to its shortest bond (to Rh)", "isotope": "11B", "quadrupole_coupling_size_MHz": 0.563, "highest_NQR_line_MHz": 0.296}}}, "structure": {"cell": {"a": 5.666, "b": 10.258, "c": 17.171}, "sites": [["Ba", "4a", 0, 0, 0], ["Ba", "8i", 0, 0, 0.1853], ["Rh", "8f", 0.25, 0.25, 0.25], ["Rh", "8i", 0, 0, 0.4137], ["Rh", "16j", 0.25, 0.25, 0.0836], ["B", "8h", 0, 0.3378, 0], ["B", "16m", 0, 0.171, 0.3336]], "relaxed_in": "r²SCAN", "starting_structure": "a guess, made by putting other elements into another crystal's structure, and relaxing or resizing it with learned potentials"}, "ground_state": {"method": "r²SCAN", "program": "dft", "energy_above_hull_meV_per_atom": 0, "magnetic_order": "none"}, "notes_on_the_results": {"notes": ["By Löwdin's projections, B1's p orbital along the axis of Vzz holds 0.77 electrons, and the two across it 0.84 each on average; B2's p orbital along the axis of Vzz holds 0.74 electrons, and the two across it 0.83 each on average. These counts move charge from anions to cations, so they compare only between sites with like neighbours, and to about 0.03 electron. In our tests an imbalance of under 0.2 electron followed the gradient poorly.", "At Ba1, Ba2, Rh1, Rh2 and Rh3, a coarser mesh of k-points may change the gradient by up to a quarter, or by 0.04 × 10²¹ V/m² where it is small.", "Where the asymmetry is near 1, Vzz's sign and axis say little."]}, "run_times": {"this_property": ["r²SCAN single point with electric field gradients, 2 runs (17 atoms): 13 s (375 k-points) and 17 s (768 k-points) on 16 vCPUs (AMD EPYC).", "r²SCAN single point (17 atoms, 375 k-points): 17 s on 16 vCPUs (AMD EPYC).", "Together these used 13 vCPU-minutes."]}}